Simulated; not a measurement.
{"formula": "Zr2FeCo", "space_group": "Fm-3m", "property": "plasma frequency and Fermi velocity", "method": {"name": "r²SCAN", "program": "The DFT code and BoltzTraP2 26.3.1", "known_error": "In our tests on 28 metals, its plasma frequencies missed the measured ones by 13% in the median and were mostly too high, most of all in the magnets Fe and FeSn, at 1.7 and 2.6 times the measured."}, "notes": ["BoltzTraP2 interpolated the bands from 120 irreducible k-points. The sums over the Fermi surface are at 300 K, without spin–orbit coupling. The plasma frequency is Drude's, unscreened. All electrons are taken to have one mean free path λ, which isn't calculated. Correlations that make electrons heavier are left out.", "These are the figures of the magnetic order that is given, and can change much with that order.", "The remaining notes are on the crystal's structure and ground state.", "r²SCAN puts the magnetic metals Cr, Fe and Co too low in energy beside many of their compounds, so one that has been made can seem unstable, most of all where that element is among its competing phases.", "r²SCAN can give a metal moments that are too large, or that the real one lacks, and can choose the wrong order."], "structure": {"cell": {"a": 6.399}, "sites": [["Zr", "8c", 0.25, 0.25, 0.25], ["Fe", "4a", 0, 0, 0], ["Co", "4b", 0.5, 0.5, 0.5]], "relaxed_in": "r²SCAN", "starting_structure": "a calculated one from the Alexandria database"}, "values": {"plasma_frequency_eV": 4.77, "rms_fermi_velocity_1e5_m_per_s": 5.29, "resistivity_times_mean_free_path_1e-16_ohm_m2": 12.0, "spin_polarisation_of_current_percent": 44}, "ground_state": {"method": "r²SCAN", "program": "dft", "energy_above_hull_meV_per_atom": 48, "magnetic_order": "ferromagnetic"}, "notes_on_the_results": {"notes": ["The mean plasma frequency is 4.05 eV for the majority spin and 2.53 eV for the minority spin, which add in squares. In these sums the two spins have 0.34 and 0.18 states per eV and atom, with root-mean-square velocities of 5.53 and 4.79 × 10⁵ m/s. With one relaxation time, the current's spin polarisation is 44%, in favour of the majority spin."]}, "run_times": {"this_property": ["r²SCAN single point with band energies, 2 runs (4 atoms, 15×15×15 k-mesh, spin-polarised): 19 s (bands at 47 k-points) and 25 s (bands at 120 k-points) on 4 vCPUs (AMD EPYC).", "r²SCAN single point with band energies (4 atoms, 15×15×15 k-mesh, bands at 320 k-points, spin-polarised): 10 s on 16 vCPUs (AMD EPYC).", "BoltzTraP2, band interpolation and Boltzmann transport, 2 runs (4 atoms, 7 bands): 10 s (47 irreducible k-points) and 10 s (120 irreducible k-points) on 4 vCPUs (AMD EPYC).", "Together these used 6.9 vCPU-minutes."]}}